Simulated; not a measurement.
{"formula": "Ti2Mn4Al3C3", "space_group": "C2/c", "property": "relaxed structure and formation energy", "method": {"name": "r²SCAN", "program": "dft", "known_error": "On magnetic metals in our tests, it missed measured formation enthalpies by 0.08 eV per atom and volumes by 2% on average. Its competing phases and elements may have used any of our builds. Put on one zero, their energies agreed within 0.13 meV per atom in nine of ten, but about one magnetic run in fifty ended in another state."}, "notes": ["A learned potential took the relaxation's first steps, and DFT finished it. No distortion of lower symmetry was looked for, except any that an order of spins or orbitals brings, so the crystal may be unstable against one.", "The hull is built from a list of measured and predicted phases of these elements, in the same method. Most of those were relaxed by a learned potential and then loosely by DFT, which in a few left the potential's cell as it was.", "In our tests the cohesive energies of 22 transition metals missed by 0.4 eV per atom on average, and a compound carries its elements' errors in proportion.", "The states at the Fermi level are averaged over about 0.1 eV.", "A label such as Mn1 counts that element's sites, in the structure's order.", "Our list of phases has no other structure of this formula, so none was compared.", "r²SCAN can give a metal moments that are too large, or that the real one lacks, and can choose the wrong order."], "structure": {"cell": {"a": 8.817, "b": 5.07, "c": 13.126, "beta": 102.96}, "sites": [["Ti", "8f", 0.0492, 0.0822, 0.9008], ["Mn", "8f", 0.1112, 0.4133, 0.0814], ["Mn", "8f", 0.2241, 0.4188, 0.4184], ["Al", "4e", 0, 0.5033, 0.25], ["Al", "8f", 0.2064, 0.122, 0.2505], ["C", "4c", 0.25, 0.25, 0], ["C", "8f", 0.0839, 0.2518, 0.5001]], "relaxed_in": "r²SCAN", "before_relaxation": {"source": "a calculated one from the Open Quantum Materials Database", "space_group": "C2/c", "cell": {"a": 8.763, "b": 5.079, "c": 12.64, "beta": 103.55}, "sites": [["Ti", "8f", 0.0482, 0.0839, 0.8922], ["Mn", "8f", 0.1079, 0.4118, 0.0756], ["Mn", "8f", 0.2274, 0.4172, 0.4245], ["Al", "4e", 0, 0.4471, 0.25], ["Al", "8f", 0.2331, 0.1479, 0.2491], ["C", "4c", 0.25, 0.25, 0], ["C", "8f", 0.0845, 0.2536, 0.5002]]}}, "values": {"formation_energy_eV_per_atom": -0.382, "energy_above_hull_meV_per_atom": 120, "cohesive_energy_eV_per_atom": 5.04, "band_gap_eV": 0.0, "states_at_fermi_level_per_eV_per_atom": 0.41, "unenhanced_sommerfeld_coefficient_mJ_per_K2_per_mol_of_atoms": 0.96, "density_g_per_cm3": 5.02, "volume_Å3_per_atom": 11.91, "magnetic_order": "antiferromagnetic", "kind_of_order_is_decided_in_this_method": true, "net_moment_μB_per_formula_unit": 0.0, "dimensions_of_bonding": 3, "is_polar": false, "nearest_neighbours_Å": {"Mn–C": 1.98, "Ti–C": 2.12, "Mn–Al": 2.64}, "neighbours": {"Ti": "3 C (2 at 2.12 and 1 at 2.13 Å), 3 Al (1 at 2.84 and 2 at 2.85 Å), 8 Mn at 2.86 to 2.96 Å and 1 Ti at 3.04 Å", "Mn1 and Mn2": "3 C at 1.98 to 2.00 Å, 3 Al at 2.64 to 2.65 Å, 5 Mn at 2.69 to 2.96 Å and 4 Ti at 2.86 to 2.96 Å", "Al1 and Al2": "4 Mn at 2.64 to 2.65 Å, 4 Al at 2.65 to 2.66 Å and 2 Ti at 2.84 to 2.85 Å", "C1 and C2": "4 Mn at 1.98 to 2.00 Å and 2 Ti at 2.12 to 2.13 Å [CMn₄Ti₂ octahedron, angles 85 to 96°]"}, "lowest_mixture_of_other_formulas": [{"formula": "MnAl", "space_group": "P4/mmm", "share_of_atoms": 0.333, "formation_energy_eV_per_atom": -0.324, "structure_is_from": "the Materials Project"}, {"formula": "TiC", "space_group": "Fm-3m", "share_of_atoms": 0.333, "formation_energy_eV_per_atom": -0.98, "structure_is_from": "the Materials Project"}, {"formula": "Mn2AlC", "space_group": "P6_3/mmc", "share_of_atoms": 0.333, "formation_energy_eV_per_atom": -0.203, "structure_is_by_analogy": true}], "energy_above_that_mixture_meV_per_atom": 120}, "notes_on_the_results": {"notes": ["Through its 3 C, Ti shares edges with 1 Ti and 2 Mn, and corners with 1 Ti (Ti–C–Ti 180°) and 8 Mn. Through its 3 C, each Mn shares edges with 1 Ti and 2 Mn, and corners with 4 Ti and 5 Mn (Mn–C–Mn 94 to 180°). That count leaves out Al.", "The formation energy is relative to ω-Ti (lower in r²SCAN than its usual form), antiferromagnetic δ-Mn (lower in r²SCAN than its usual form), fcc Al and graphite."]}, "run_times": {"relaxation_and_ground_state": ["The learned potential PET-OMat, first guess at the structure, which DFT may not use (24 atoms): 12 s on 4 vCPUs (AMD EPYC).", "r²SCAN single point (24 atoms, 36 k-points, spin-polarised): 42 s on 4 vCPUs (Intel Xeon).", "r²SCAN single point, 62 runs: from 8 s to 92 s (both of those: 24 atoms, 120 k-points, spin-polarised, light settings) on 16 vCPUs, summing to 38 min.", "r²SCAN relaxation, 7 runs: from 21 s (24 atoms, 144 k-points, 8 steps) to 2.7 min (24 atoms, 144 k-points, spin-polarised, 6 steps) on 16 vCPUs, summing to 9.4 min.", "r²SCAN single point with band energies (24 atoms, 300 k-points, bands at 431 k-points, spin-polarised): 75 s on 16 vCPUs (AMD EPYC).", "Together these used 13 vCPU-hours."]}}